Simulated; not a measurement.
{"formula": "NpSe4Cl6", "space_group": "P-1", "property": "refractive index and optical absorption", "method": {"name": "r²SCAN+rVV10 by independent particles, moved to HSE06's gap, without excitons, local fields, phonons or spin–orbit coupling", "program": "dft", "known_error": "We have no test on magnets, and in our tests on 54 other crystals with direct gaps over 1.2 eV, it missed the refractive index measured below the gap by 3% on average."}, "notes": ["Spin–orbit coupling, which is left out, splits a partly filled f shell, and may change the gap and this spectrum markedly.", "The onsets share the error of HSE06's gap. We have no test on such magnets, and in our tests on four magnetic dioxides of actinides HSE06 missed the measured gap by 0.3 eV on average.", "Coordinates of k are in the reciprocal axes of the conventional cell.", "The remaining notes are on the crystal's structure and ground state.", "A partly filled 5f shell has several states in r²SCAN, and a calculation can end in one that is up to 0.1 eV per atom above the lowest, with another gap and another ranking of the magnetic orders.", "The ground state's moments on neptunium are the spins alone, without the orbital moments that spin–orbit coupling brings. The real moments on neptunium, and their order, may be quite different, or they may vanish.", "r²SCAN puts the filled 5f levels of neptunium too high and the empty ones too low, so the real gap may be much wider than r²SCAN's, as it was by 1.5 to 2 eV in our tests of three dioxides.", "With spin–orbit coupling a gap in r²SCAN+rVV10 is usually too narrow, so it needn't be nearer the real one than the gap without.", "r²SCAN+rVV10 can choose the wrong magnetic order, or give one to a crystal that really has none."], "caution": "Some of these results are doubtful; see the notes after them.", "values": {"refractive_index_at_long_wavelengths": 2.27, "electronic_permittivity": 5.15, "refractive_index_at_589_nm": 2.38, "refractive_index_at_589_nm_by_polarisation": {"at 13° from a": 2.01, "at 20° from c": 2.28, "at 37° from b": 2.79}, "birefringence_at_long_wavelengths": 0.571, "birefringence_at_589_nm": 0.779, "abbe_number": null, "onset_of_direct_absorption_at_1_per_μm_eV": 1.93, "onset_above_band_gap_eV": 0.05, "onset_of_direct_absorption_at_10_per_μm_eV": 2.05, "direct_absorption_at_589_nm_per_μm": 9.3, "efficiency_of_an_ideal_solar_cell_0.5_μm_thick_by_direct_absorption_percent": 13.9}, "structure": {"cell": {"a": 7.297, "b": 7.206, "c": 8.131, "alpha": 96.93, "beta": 111.27, "gamma": 119.94}, "sites": [["Np", "1a", 0, 0, 0], ["Se", "2i", 0.1379, 0.762, 0.5026], ["Se", "2i", 0.2389, 0.5822, 0.6969], ["Cl", "2i", 0.2188, 0.1921, 0.8105], ["Cl", "2i", 0.2678, 0.3949, 0.2666], ["Cl", "2i", 0.3263, 0.9193, 0.1535]], "relaxed_in": "r²SCAN+rVV10", "starting_structure": "a guess, made by putting other elements into another crystal's structure, and relaxing or resizing it with learned potentials"}, "ground_state": {"method": "r²SCAN+rVV10", "program": "dft", "energy_above_hull_meV_per_atom": 0, "magnetic_order": "ferromagnetic", "kind_of_order_is_decided_in_this_method": false}, "notes_on_the_results": {"notes": ["Every transition is moved up by 1.13 eV, which makes the least direct gap 1.93 eV, as in HSE06. The band gap in HSE06 is 1.88 eV, and without phonons nothing is absorbed between the two.", "The transition across r²SCAN+rVV10's least direct gap, at the zone-boundary point k = (0.5, −0.5, 0), is weak: its Kane energy 2|p|²/m is 0.02 eV, as a mean over polarisations. The first transition at that point whose mean Kane energy is 1 eV or more lies 1.29 eV higher.", "The polarisations' onsets lie close together: their spread, from where one reaches 1 per μm to where all do, is 0.05 eV.", "Up to 9 eV, the mean ε₂, smoothed by 0.1 eV, has peaks of 1.6 at 2.1 eV, 9.4 at 3.1 eV, 7.4 at 5.2 eV and 4.1 at 6.3 eV.", "Light of 589 nm lies above the direct gap, so the index there is the real part of a complex one, which we haven't tested and which can change fast with the wavelength. The mean index rises by 0.0168 from 656 to 486 nm, for an Abbe number of 81.7, which doesn't count, since the crystal absorbs at or near those wavelengths.", "Sunlight (AM1.5G) offers 17.4 mA/cm² above the band gap of 1.88 eV, of which a film 500 nm thick on a mirror, with no reflection at its front, absorbs 9.6 by direct transitions. With only the radiative loss of a perfect absorber with that gap, a film's efficiency would be 13.9%. That is as uncertain as the absorption near the edge.", "The shift exceeds the gap that it corrects, so the strength of the absorption near the edge is uncertain. Where that absorption is strong, the index is uncertain too, even at long wavelengths. In a magnet one shift for all transitions is crude, and those within an ion's own shell, which colour many such crystals, are missing. Local fields, which are strong in a molecule or a molecular ion, would lower the index most along its bonds, and can halve the birefringence. With Np, spin–orbit coupling could lower the edge by anything from almost nothing to about 1.2 eV, and no value from this spectrum is corrected for that. If p, d or f levels of Np form a band edge, spin–orbit coupling mixes them, which can brighten a weak or forbidden transition, though not one that parity forbids. r²SCAN+rVV10 misplaces the f levels of Np, so the transitions from or to them are unreliable.", "The remaining notes are on the crystal's structure and ground state.", "The crystal's relaxation moved far from the starting structure.", "The magnetic order is undecided, since the lowest states are too close to rank with confidence. The spins lie 7.2 Å or more apart and hardly couple, so they would be paramagnetic at all but the lowest temperatures.", "The gap depends on the order: in r²SCAN+rVV10 and on the same k-points, another state, with opposed spins and no net moment, has a gap that is 0.05 eV wider."]}, "run_times": {"this_property": ["HSE06 single point with band energies, 2 runs (11 atoms, 3×3×3 k-mesh, bands at 8 k-points, spin-polarised): 6.7 to 9.9 min each on 16 vCPUs (Intel Xeon).", "PBEsol+U single point, 2 runs (11 atoms, 8 k-points, spin-polarised): 17 to 57 s each on 4 vCPUs (Intel Xeon).", "PBEsol+U search for the lowest filling of the orbitals (11 atoms, 8 k-points, spin-polarised, light settings): 47 s on 4 vCPUs (Intel Xeon).", "r²SCAN+rVV10 single point with independent-particle optics, 2 runs (11 atoms, 150 k-points, spin-polarised): 7.2 min (1 k-point for the optics, 30 empty bands) and 12 min (69 empty bands, k·p interpolation between the k-points) on 16 vCPUs.", "Together these used 9.6 vCPU-hours."]}}